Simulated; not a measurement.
{"formula": "Ba6Ga5", "space_group": "Immm", "property": "electric field gradients and quadrupole couplings", "method": {"name": "r²SCAN", "program": "dft", "known_error": "In our tests on 74 crystals, none a known magnet or with a U, 83 quadrupole couplings lay typically 10% from the measured ones, but small ones can be far off, and in four salts with nearly degenerate d orbitals Fe's Mössbauer splittings were mostly 1.6 to 3 times too large."}, "notes": ["The gradients are for atoms at rest. Vzz is the tensor's principal value of largest size. A coupling is the size of eQVzz/h, for the isotope's tabulated quadrupole moment Q (Stone, IAEA, INDC(NDS)-0833, 2021). A site's number counts its element's sites in the structure's order.", "The gradients are those of the magnetic state, whose order, uneven filling of the orbitals or slight distortion can give a site a gradient or an asymmetry that the structure's symmetry forbids. Where it makes a site's atoms differ, the largest is given. An NQR line leaves out the hyperfine field of that order, which would split it."], "caution": "Some of these results are doubtful; see the notes after them.", "structure": {"cell": {"a": 5.748, "b": 8.249, "c": 17.285}, "sites": [["Ba", "4g", 0, 0.2435, 0], ["Ba", "8l", 0, 0.2504, 0.3355], ["Ga", "2b", 0, 0.5, 0.5], ["Ga", "4i", 0, 0, 0.1723], ["Ga", "4j", 0.5, 0, 0.3267]], "relaxed_in": "r²SCAN", "starting_structure": "a guess, made by putting other elements into a known structure and scaling its cell"}, "values": {"sites": {"Ba1": {"Vzz_1e21_V_per_m2": 3.59, "asymmetry": 0.74, "isotope": "137Ba", "quadrupole_coupling_size_MHz": 20.5, "highest_NQR_line_MHz": 11.1}, "Ba2": {"Vzz_1e21_V_per_m2": 4.5, "asymmetry": 0.36, "isotope": "137Ba", "quadrupole_coupling_size_MHz": 25.7, "highest_NQR_line_MHz": 13.1}, "Ga1": {"Vzz_1e21_V_per_m2": -4.89, "asymmetry": 0.59, "Vzz_axis": "along b", "isotope": "69Ga", "quadrupole_coupling_size_MHz": 20.2, "highest_NQR_line_MHz": 10.7}, "Ga2": {"Vzz_1e21_V_per_m2": -0.65, "asymmetry": 0.76, "Vzz_axis": "along b", "isotope": "69Ga", "quadrupole_coupling_size_MHz": 2.69, "highest_NQR_line_MHz": 1.47}, "Ga3": {"Vzz_1e21_V_per_m2": -2.25, "asymmetry": 0.56, "Vzz_axis": "along c", "isotope": "69Ga", "quadrupole_coupling_size_MHz": 9.3, "highest_NQR_line_MHz": 4.89}}}, "ground_state": {"method": "r²SCAN", "program": "dft", "energy_above_hull_meV_per_atom": 112, "magnetic_order": "ferrimagnetic"}, "notes_on_the_results": {"notes": ["By Löwdin's projections, Ga1's p orbital along the axis of Vzz holds 0.84 electrons, and the two across it 0.67 each on average; Ga2's p orbital along the axis of Vzz holds 0.66 electrons, and the two across it 0.64 each on average; Ga3's p orbital along the axis of Vzz holds 0.75 electrons, and the two across it 0.67 each on average. These counts move charge from anions to cations, so they compare only between sites with like neighbours, and to about 0.03 electron. In our tests an imbalance of under 0.2 electron followed the gradient poorly.", "At Ba1 and Ba2, a coarser mesh of k-points may change the gradient by up to a quarter, or by 0.04 × 10²¹ V/m² where it is small.", "The remaining notes are on the crystal's structure and ground state.", "DFT often gives a metal weak moments that the real one lacks, so this one's may not be real."]}, "run_times": {"this_property": ["r²SCAN single point with electric field gradients, 2 runs (11 atoms, spin-polarised): 45 s (240 k-points) and 90 s (480 k-points) on 16 vCPUs (AMD EPYC).", "r²SCAN single point (11 atoms, 240 k-points, spin-polarised): 57 s on 16 vCPUs (AMD EPYC).", "Together these used 51 vCPU-minutes."]}}